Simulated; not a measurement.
{"formula": "CsNdHgSe3", "space_group": "Cmcm", "property": "electronic permittivity and Born charges", "method": {"name": "HSE06 perturbation theory, with the ions held, on the structure from r²SCAN+rVV10", "program": "our DFT code", "known_error": "In our tests of HSE06 on 19 crystals without moments, the electronic permittivity was typically 2% from the measured one, and at worst 35% too low, but no tested crystal had 4f in the core."}, "notes": ["The structure's stability wasn't tested in HSE06.", "The values leave out spin–orbit coupling.", "The remaining notes are on the crystal's structure and ground state.", "Nd is calculated as trivalent, with its 4f electrons held in the core, so their moment and levels are left out. Its PAW file is pslibrary's, regenerated with an added f projector that was set by agreement with VASP.", "The gap in r²SCAN+rVV10 is typically 20 to 30% too narrow, by our tests.", "With spin–orbit coupling a gap in r²SCAN+rVV10 is usually too narrow, so it needn't be nearer the real one than the gap without.", "The ground state's values with spin–orbit coupling are our DFT code's without it, plus the changes that VASP finds in r²SCAN, since our DFT code can't add it with our PAW files that hold 4f electrons in the core."], "caution": "Some of these results are doubtful; see the notes after them.", "structure": {"cell": {"a": 4.34, "b": 15.773, "c": 11.267}, "sites": [["Cs", "4c", 0, 0.2567, 0.25], ["Nd", "4a", 0, 0, 0], ["Hg", "4c", 0, 0.5461, 0.25], ["Se", "4c", 0, 0.9381, 0.25], ["Se", "8f", 0, 0.3742, 0.5471]], "relaxed_in": "r²SCAN+rVV10", "starting_structure": "a measured one from the Crystallography Open Database"}, "values": {"electronic_permittivity": null, "refractive_index": null, "principal_refractive_indices": null, "birefringence": null, "reflectance_below_the_gap": null, "electronic_polarisability_Å3_per_formula_unit": null, "electronic_permittivity_tensor": null, "born_charges_e": null}, "ground_state": {"method": "r²SCAN+rVV10", "program": "our DFT code", "energy_above_hull_meV_per_atom": 0, "magnetic_order_without_4f_moments": "none"}, "notes_on_the_results": {"notes": ["The numbers that follow are only as calculated, and are too unsure to count as results. The response to a field didn't converge with the k-points of our usual mesh, and a run on a finer one gave no result.", "Electronic permittivity ε∞, with the ions held: 5.69 along a, 4.26 along b and 5.95 along c, with a mean of 5.30. Well below the gap and above the vibrations, the mean gives a refractive index of 2.302, and the birefringence is 0.374.", "Born charges in e, as means over directions: Cs +1.46 (principal values +1.15, +1.32 and +1.91), Nd +3.69 (principal values +1.65, +4.56 and +4.85), Hg +1.75 (principal values +1.02, +2.04 and +2.18), Se1 −2.49 (principal values −3.43, −2.67 and −1.37), Se2 −2.20 (principal values −2.61, −2.35 and −1.64).", "The remaining notes are on the crystal's structure and ground state.", "The ground state's band edges weren't searched for again with spin–orbit coupling, so its gap with that may be too wide."]}, "run_times": {"this_property": ["Our DFT code, HSE06 single point (12 atoms, 12 k-points): 36 s on 16 vCPUs (AMD EPYC).", "Our DFT code, HSE06 DFPT permittivity and Born charges with their ground state (12 atoms, 12 k-points): 12 min on 16 vCPUs (AMD EPYC).", "Our DFT code, r²SCAN DFPT permittivity and Born charges with their ground state (12 atoms, 12 k-points): 5.2 min on 4 vCPUs (Intel Xeon).", "Our DFT code, r²SCAN DFPT permittivity and Born charges with their ground state (12 atoms, 48 k-points, 256-point k-mesh for the field's response in a reduced basis): 5.8 min on 16 vCPUs (AMD EPYC).", "Our DFT code, HSE06 DFPT permittivity and Born charges with their ground state, unfinished (12 atoms, 81 k-points): 10 h on 32 vCPUs (Intel Xeon).", "Together these used 325 vCPU-hours."]}}